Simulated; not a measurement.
{"subject": "Diffusion of Si along the coincidence interface of Ir(111) with β-Si3N4(0001)", "series": ["Solutes and the host's own atoms diffusing along the coincidence interface of Ir(111) with β-Si3N4(0001), in which the moving element changes", "Diffusion of Si along interfaces of Ir (fcc), in which the liner or cap changes"], "method": "Plane-wave PAW r²SCAN, at a cutoff of 570 eV, with no spin–orbit coupling, zero-point energy, tunnelling or entropy. The periodic cell has 293 sites and one defect, 13.6 Å from its images. Its size is fixed, as are the atoms at its second interface, 10.9 Å away through the Ir and 12.0 Å on the other side. The perfect crystal's cell has 108 sites, and meshes that are about as dense. A learned potential proposed the defect's forms and the hops between them, some of several atoms at once, from 4.4 Å into the Ir, where heights are negative, to 1.0 Å beyond the interface. The guest wasn't tried on the sites of the Si3N4 or inside that, where it may lie lower. An optimiser of ours then relaxed on r²SCAN's forces the forms that might be lowest, and the forms and saddles of the lowest routes, aiming at 0.03 eV/Å, on 2 k-points and with a Gaussian smearing of 0.25 eV. Those runs had no spin. It passed by those of the host's hops that the potential, corrected by the case's DFT results, put about 0.3 eV or more under their route's top. For some lesser hop it found only a path that stays under the route's top, and no saddle. Hops in which atoms pass from site to site in a ring round the cell were left out. Each relaxed hop was traced from end to end, in steps that move no atom by more than about 1 Å, so a short one may have no points but its ends and its top. No frequencies were calculated. Each energy is a single point on 16 k-points, with a search for lower electronic states, extrapolated from a smearing of 0.15 eV. There the program solves a few k-points and interpolates to the rest, and the search's trials take a coarser mesh. The other methods are such single points on r²SCAN's deciding structures, on 16 k-points, scaled to their own volume of Ir: PBEsol (480 eV, lengths × 0.9959) and RPBE (480 eV, lengths × 1.011). Lengths, charges and moments are r²SCAN's. A route is a chain of hops that carries Si on without end, at least partly along the named direction, and its migration barrier is its highest point over that defect's lowest form. A guest and its vacancy or extra atom travel together, within about half the cell's width, so routes on which they part are left out. Each activation energy counts from the lowest state in its own cell, so where the interface binds the mover it can have a higher one than the crystal and still carry more. An activation energy adds the cost of forming that defect from the lowest state of Si in the same cell, with the host's atoms taken from or given to the perfect crystal.", "known_errors": "In random cases without a gap, a second search, twice as hard and on another potential, changed the easiest direction's value by 0.03 eV on average (2% of the mean value), and by over 0.1 eV in 4 of 32, and the other direction's by 0.02 eV on average (1% of the mean value), and by over 0.1 eV in 3 of 32. In tests, mostly of metals' grain boundaries, a new search in a cell of about twice the area changed the easiest direction's value by 0.15 eV on average (8% of the mean value), and by over 0.1 eV in 7 of 12, and the other direction's by 0.13 eV on average (6% of the mean value), and by over 0.1 eV in 3 of 11. One ordered boundary or interface at 0 K isn't a real one, which is more disordered and has many routes.", "lab_check": "This sort missed its lab check, of activation energies along wires' interfaces. Differences between liners or caps were off by 0.39 eV, or 128% of their measured size. Real liners and caps are often amorphous, and ours are crystals.", "clean_interface": {"method": "r²SCAN", "surface_cells_of_wire_and_partner": [25, 3], "angle_between_their_shortest_lattice_vectors_deg": 30.0, "wire_strain_percent": 0, "partner_principal_strains_percent": [3.2, 3.2], "wire_thickness_A": 10.9, "partner_thickness_A": 12.0, "wire_atoms_in_a_full_layer": 25, "wire_atoms_added_at_the_interface": 0, "wires_outer_layers": [{"atoms": 25, "spacing_from_the_partners_first_layer_A": 2.03}], "pairs_across_the_interface": {"Ir-N": {"shortest_A": 2.04, "within_2.54_A": {"pairs_per_nm2": 9.4, "mean_A": 2.15}}, "Ir-Si": {"shortest_A": 2.26, "within_3.02_A": {"pairs_per_nm2": 13.7, "mean_A": 2.55}}}, "work_of_parting_one_layer_within_the_wire_J_m2": 4.24, "found_by": "learned potentials' searches over translations and the number of the wire's atoms, with the lowest forms relaxed in r²SCAN. The orientation and termination were chosen, and the interface was kept sharp."}, "in_the_perfect_crystal": [{"defect": "Si on a site", "searched": {"PET-MAD": {"starts": 5, "forms": 1}, "r²SCAN": {"forms": 1}}, "forms": [{"form": "A", "Si": {"neighbours_A": {"Ir": [2.7, 2.7, 2.7, 2.7, 2.7, 2.7, 2.7, 2.7, 2.7, 2.7, 2.7, 2.7]}, "next_atom_beyond_those_A": 3.84, "Voronoi_volume_A3": 13.9, "from_the_nearest_Ir_site_A": 0.0, "Bader_charge_e": 1.0}, "over_the_lowest_form_eV": {"r²SCAN": 0.0}}], "lowest_form_over_the_lowest_state_of_Si_here_eV": {"r²SCAN": 0.0, "PBEsol": 0.0, "RPBE": 0.0}}, {"defect": "Si in place of Ir, with one Ir vacancy", "searched": {"PET-MAD": {"starts": 20, "forms": 4, "paths": 8}, "r²SCAN": {"forms": 3, "paths": 2}}, "forms": [{"form": "A", "Si": {"neighbours_A": {"Ir": [2.57, 2.57, 2.57, 2.58, 2.7, 2.7, 2.81, 2.81, 2.81, 2.81, 2.9]}, "next_atom_beyond_those_A": 3.66, "Voronoi_volume_A3": 15.2, "from_the_nearest_Ir_site_A": 0.22, "Bader_charge_e": 1.0}, "emptiest_Ir_site_before_it_was_emptied": {"neighbours_A": {"Ir": [2.72, 2.72, 2.72, 2.72, 2.72, 2.72, 2.72, 2.72, 2.72, 2.72, 2.72, 2.72]}, "next_atom_beyond_those_A": 3.84, "Voronoi_volume_A3": 14.2}, "nearest_atom_to_that_site_now_A": 2.5, "Si_to_that_A": 2.5, "over_the_lowest_form_eV": {"r²SCAN": 0.0}}, {"form": "B", "Si": {"neighbours_A": {"Ir": [2.63, 2.63, 2.64, 2.64, 2.64, 2.7, 2.7, 2.76, 2.76, 2.76, 2.76, 2.85]}, "next_atom_beyond_those_A": 3.75, "Voronoi_volume_A3": 14.0, "from_the_nearest_Ir_site_A": 0.13, "Bader_charge_e": 1.02}, "emptiest_Ir_site_before_it_was_emptied": {"neighbours_A": {"Ir": [2.72, 2.72, 2.72, 2.72, 2.72, 2.72, 2.72, 2.72, 2.72, 2.72, 2.72, 2.72]}, "next_atom_beyond_those_A": 3.84, "Voronoi_volume_A3": 14.2}, "nearest_atom_to_that_site_now_A": 2.67, "Si_to_that_A": 5.31, "over_the_lowest_form_eV": {"r²SCAN": 0.09}}], "lowest_form_over_the_lowest_state_of_Si_here_eV": {"r²SCAN": 1.51, "PBEsol": 1.73, "RPBE": 1.41}, "main_hops": [{"hop": 1, "between_forms": ["A", "A"], "atoms_that_move_A": [["Si", 2.29]], "Si_at_the_top": {"neighbours_A": {"Ir": [2.34, 2.35, 2.35, 2.35]}, "next_atom_beyond_those_A": 3.0, "Voronoi_volume_A3": 17.0, "Bader_charge_e": 1.72}, "top_over_its_two_ends_eV": {"r²SCAN": [0.1, 0.1]}, "top_over_the_lowest_form_eV": {"r²SCAN": 0.1}}, {"hop": 2, "between_forms": ["A", "A"], "atoms_that_move_A": [["Ir", 2.63]], "Ir_at_the_top": {"neighbours_A": {"Si": [2.27], "Ir": [2.48, 2.53, 2.69, 2.69, 2.79]}, "next_atom_beyond_those_A": 3.23, "Voronoi_volume_A3": 17.8, "Bader_charge_e": -0.45}, "top_over_its_two_ends_eV": {"r²SCAN": [1.7, 1.7]}, "top_over_the_lowest_form_eV": {"r²SCAN": 1.7}}], "lowest_route_in_any_direction": {"hops_in_a_repeat": 4, "repeat_A": 2.72, "highest_hop": 2, "migration_barrier_eV": {"r²SCAN": 1.7, "PBEsol": 1.88, "RPBE": 1.57}}}, {"defect": "Si as an interstitial, or on a site beside an interstitial Ir atom", "not_calculated": "The learned potential put this defect's forms, and any routes that it found, over 1 eV above another's."}], "at_the_interface": [{"defect": "Si on a site", "searched": {"PET-MAD": {"starts": 66, "forms": 50}, "r²SCAN": {"forms": 6}}, "forms": [{"form": "A", "Si": {"height_A": -1.2, "neighbours_A": {"N": [1.84]}, "next_atom_beyond_those_A": 2.5, "Voronoi_volume_A3": 12.2, "from_the_nearest_Ir_site_A": 0.38, "Bader_charge_e": 1.67}, "host_atoms_well_off_their_sites": 1, "over_the_lowest_form_eV": {"r²SCAN": 0.0}}]}, {"defect": "Si in place of Ir, with one Ir vacancy", "searched": {"PET-MAD": {"starts": 422, "forms": 443, "paths": 825}, "r²SCAN": {"forms": 72, "paths": 49, "further_tops_looked_at": 38}}, "forms": [{"form": "A", "Si": {"height_A": -0.59, "neighbours_A": {"N": [1.77]}, "next_atom_beyond_those_A": 2.33, "Voronoi_volume_A3": 17.4, "from_the_nearest_Ir_site_A": 1.02, "Bader_charge_e": 1.8}, "emptiest_Ir_site_before_it_was_emptied": {"height_A": -1.11, "neighbours_A": {"Ir": [2.59, 2.62, 2.63, 2.67, 2.68, 2.73, 2.74, 2.76, 2.79]}, "next_atom_beyond_those_A": 3.16, "Voronoi_volume_A3": 16.2}, "nearest_atom_to_that_site_now_A": 1.74, "Si_to_that_A": 1.74, "host_atoms_well_off_their_sites": 1, "over_the_lowest_form_eV": {"r²SCAN": 0.0}}, {"form": "B", "Si": {"height_A": -1.29, "neighbours_A": {"Ir": [2.42, 2.5, 2.54, 2.54, 2.57, 2.6, 2.64, 2.85], "N": [3.0]}, "next_atom_beyond_those_A": 3.19, "Voronoi_volume_A3": 15.6, "from_the_nearest_Ir_site_A": 0.16, "Bader_charge_e": 1.15}, "emptiest_Ir_site_before_it_was_emptied": {"height_A": -1.27, "neighbours_A": {"Si": [2.26], "Ir": [2.55, 2.6, 2.64, 2.66, 2.67, 2.67, 2.68, 2.74, 2.85], "N": [2.89, 2.95]}, "next_atom_beyond_those_A": 3.65, "Voronoi_volume_A3": 13.4}, "nearest_atom_to_that_site_now_A": 2.09, "Si_to_that_A": 2.64, "over_the_lowest_form_eV": {"r²SCAN": 0.01}}, {"form": "C", "Si": {"height_A": -1.36, "neighbours_A": {"N": [1.89]}, "next_atom_beyond_those_A": 2.45, "Voronoi_volume_A3": 13.7, "from_the_nearest_Ir_site_A": 0.54, "Bader_charge_e": 1.6}, "emptiest_Ir_site_before_it_was_emptied": {"height_A": -3.22, "neighbours_A": {"Ir": [2.63, 2.7, 2.71, 2.72, 2.72, 2.72, 2.73, 2.74, 2.74, 2.74, 2.74, 2.76]}, "next_atom_beyond_those_A": 3.74, "Voronoi_volume_A3": 14.2}, "nearest_atom_to_that_site_now_A": 2.23, "Si_to_that_A": 2.23, "host_atoms_well_off_their_sites": 2, "over_the_lowest_form_eV": {"r²SCAN": 0.75}}, {"form": "D", "Si": {"height_A": -1.24, "neighbours_A": {"N": [1.84]}, "next_atom_beyond_those_A": 2.47, "Voronoi_volume_A3": 12.8, "from_the_nearest_Ir_site_A": 0.38, "Bader_charge_e": 1.66}, "emptiest_Ir_site_before_it_was_emptied": {"height_A": -3.31, "neighbours_A": {"Ir": [2.64, 2.66, 2.67, 2.68, 2.7, 2.71, 2.71, 2.72, 2.72, 2.74, 2.75, 2.79]}, "next_atom_beyond_those_A": 3.8, "Voronoi_volume_A3": 14.0}, "nearest_atom_to_that_site_now_A": 2.48, "Si_to_that_A": 2.72, "host_atoms_well_off_their_sites": 1, "over_the_lowest_form_eV": {"r²SCAN": 0.85}}, {"form": "E", "Si": {"height_A": -0.52, "neighbours_A": {"N": [1.75]}, "next_atom_beyond_those_A": 2.35, "Voronoi_volume_A3": 14.4, "from_the_nearest_Ir_site_A": 0.44, "Bader_charge_e": 1.85}, "emptiest_Ir_site_before_it_was_emptied": {"height_A": -0.96, "neighbours_A": {"N": [2.06]}, "next_atom_beyond_those_A": 2.62, "Voronoi_volume_A3": 13.7}, "nearest_atom_to_that_site_now_A": 2.02, "Si_to_that_A": 2.77, "host_atoms_well_off_their_sites": 1, "over_the_lowest_form_eV": {"r²SCAN": 1.14}}, {"form": "F", "Si": {"height_A": -0.97, "neighbours_A": {"N": [1.79]}, "next_atom_beyond_those_A": 2.37, "Voronoi_volume_A3": 13.6, "from_the_nearest_Ir_site_A": 0.16, "Bader_charge_e": 1.71}, "emptiest_Ir_site_before_it_was_emptied": {"height_A": -1.15, "neighbours_A": {"Ir": [2.61, 2.63, 2.65, 2.67, 2.67, 2.67, 2.68, 2.74, 2.75]}, "next_atom_beyond_those_A": 3.11, "Voronoi_volume_A3": 16.7}, "nearest_atom_to_that_site_now_A": 2.37, "Si_to_that_A": 2.84, "over_the_lowest_form_eV": {"r²SCAN": 1.15}}, {"form": "G", "Si": {"height_A": -0.56, "neighbours_A": {"N": [1.75]}, "next_atom_beyond_those_A": 2.42, "Voronoi_volume_A3": 12.9, "from_the_nearest_Ir_site_A": 0.54, "Bader_charge_e": 1.86}, "emptiest_Ir_site_before_it_was_emptied": {"height_A": -1.03, "neighbours_A": {"Si": [2.39], "Ir": [2.63, 2.64, 2.66, 2.68, 2.7, 2.73, 2.75, 2.78, 2.92], "N": [3.04, 3.06]}, "next_atom_beyond_those_A": 3.34, "Voronoi_volume_A3": 14.7}, "nearest_atom_to_that_site_now_A": 1.88, "Si_to_that_A": 3.15, "host_atoms_well_off_their_sites": 2, "over_the_lowest_form_eV": {"r²SCAN": 1.31}}, {"form": "H", "Si": {"height_A": -0.45, "neighbours_A": {"N": [1.75]}, "next_atom_beyond_those_A": 2.36, "Voronoi_volume_A3": 14.5, "from_the_nearest_Ir_site_A": 0.51, "Bader_charge_e": 1.83}, "emptiest_Ir_site_before_it_was_emptied": {"height_A": -0.79, "neighbours_A": {"N": [2.12], "Si": [2.33]}, "next_atom_beyond_those_A": 2.63, "Voronoi_volume_A3": 14.1}, "nearest_atom_to_that_site_now_A": 2.28, "Si_to_that_A": 3.0, "host_atoms_well_off_their_sites": 1, "over_the_lowest_form_eV": {"r²SCAN": 1.82}}, {"form": "I", "Si": {"height_A": -0.53, "neighbours_A": {"N": [1.78]}, "next_atom_beyond_those_A": 2.5, "Voronoi_volume_A3": 14.8, "from_the_nearest_Ir_site_A": 0.39, "Bader_charge_e": 1.5}, "emptiest_Ir_site_before_it_was_emptied": {"height_A": -3.1, "neighbours_A": {"Ir": [2.68, 2.69, 2.71, 2.71, 2.72, 2.73, 2.74, 2.77, 2.8, 2.82, 2.83, 2.84]}, "next_atom_beyond_those_A": 3.64, "Voronoi_volume_A3": 14.7}, "nearest_atom_to_that_site_now_A": 2.65, "Si_to_that_A": 3.16, "over_the_lowest_form_eV": {"r²SCAN": 2.02}}], "main_hops": [{"hop": 1, "between_forms": ["F", "B"], "atoms_that_move_A": [["Si", 2.9], ["Ir", 1.8]], "Si_at_the_top": {"height_A": -1.11, "neighbours_A": {"Ir": [2.26, 2.28, 2.35], "N": [2.55]}, "next_atom_beyond_those_A": 2.91, "Voronoi_volume_A3": 18.6, "Bader_charge_e": 1.68}, "top_over_its_two_ends_eV": {"r²SCAN": [1.25, 2.39]}, "top_over_the_lowest_form_eV": {"r²SCAN": 2.4}}, {"hop": 2, "between_forms": ["E", "G"], "atoms_that_move_A": [["Si", 2.94], ["Ir", 1.58]], "Si_at_the_top": {"height_A": -0.23, "neighbours_A": {"N": [1.79]}, "next_atom_beyond_those_A": 2.26, "Voronoi_volume_A3": 16.0, "Bader_charge_e": 2.1}, "top_over_its_two_ends_eV": {"r²SCAN": [1.28, 1.11]}, "top_over_the_lowest_form_eV": {"r²SCAN": 2.42}}, {"hop": 3, "between_forms": ["H", "one that isn't listed"], "atoms_that_move_A": [["Ir", 2.41], ["Si", 0.94], ["Ir", 0.87]], "Si_at_the_top": {"height_A": -0.36, "neighbours_A": {"N": [1.74]}, "next_atom_beyond_those_A": 2.35, "Voronoi_volume_A3": 13.2, "Bader_charge_e": 1.95}, "top_over_the_lowest_form_eV": {"r²SCAN": 2.74}}, {"hop": 4, "between_forms": ["H", "I"], "atoms_that_move_A": [["Ir", 2.86], ["Ir", 0.93]], "Ir_at_the_top": {"height_A": -2.46, "neighbours_A": {"Si": [2.51], "Ir": [2.57, 2.59, 2.65, 2.71, 2.91, 2.97, 3.0, 3.1]}, "next_atom_beyond_those_A": 3.26, "Voronoi_volume_A3": 17.6, "Bader_charge_e": -0.2}, "top_over_its_two_ends_eV": {"r²SCAN": [0.96, 0.75]}, "top_over_the_lowest_form_eV": {"r²SCAN": 2.77}}, {"hop": 5, "between_forms": ["one that isn't listed", "one that isn't listed"], "atoms_that_move_A": [["Ir", 2.7]], "Ir_at_the_top": {"height_A": -1.05, "neighbours_A": {"Si": [2.3, 2.48], "Ir": [2.52, 2.73, 2.79, 2.84, 2.85], "N": [2.85]}, "next_atom_beyond_those_A": 3.34, "Voronoi_volume_A3": 17.5, "Bader_charge_e": -0.6}, "top_over_the_lowest_form_eV": {"r²SCAN": 2.8}}, {"hop": 6, "between_forms": ["C", "D"], "atoms_that_move_A": [["Ir", 2.64]], "Ir_at_the_top": {"height_A": -3.07, "neighbours_A": {"Si": [2.27], "Ir": [2.51, 2.52, 2.61, 2.73, 2.82, 2.99]}, "next_atom_beyond_those_A": 3.06, "Voronoi_volume_A3": 17.2, "Bader_charge_e": -0.41}, "top_over_its_two_ends_eV": {"r²SCAN": [2.05, 1.95]}, "top_over_the_lowest_form_eV": {"r²SCAN": 2.8}}], "lowest_route_along_[-101]": {"hops_in_a_repeat": 29, "repeat_A": {"[-101]": 13.59, "[1-21]": 0.0}, "highest_hop": 6, "migration_barrier_eV": {"r²SCAN": 2.8, "PBEsol": 3.17, "RPBE": 2.65}}, "lowest_route_along_[1-21]": {"hops_in_a_repeat": 32, "repeat_A": {"[-101]": 6.8, "[1-21]": 11.77}, "highest_hop": 6, "migration_barrier_eV": {"r²SCAN": 2.8, "PBEsol": 3.17, "RPBE": 2.65}}}, {"defect": "Si as an interstitial, or on a site beside an interstitial Ir atom", "searched": {"PET-MAD": {"starts": 317, "forms": 171, "paths": 537}, "r²SCAN": {"forms": 25, "paths": 12, "further_tops_looked_at": 34}}, "forms": [{"form": "A", "Si": {"height_A": 0.73, "neighbours_A": {"N": [1.72, 1.77]}, "next_atom_beyond_those_A": 2.29, "Voronoi_volume_A3": 12.3, "from_the_nearest_Ir_site_A": 2.17, "Bader_charge_e": 2.69}, "host_atoms_well_off_their_sites": 2, "over_the_lowest_form_eV": {"r²SCAN": 0.0}}, {"form": "B", "Si": {"height_A": 0.56, "neighbours_A": {"N": [1.75, 1.85]}, "next_atom_beyond_those_A": 2.25, "Voronoi_volume_A3": 11.3, "from_the_nearest_Ir_site_A": 1.95, "Bader_charge_e": 2.49}, "host_atoms_well_off_their_sites": 2, "over_the_lowest_form_eV": {"r²SCAN": 0.85}}, {"form": "C", "Si": {"height_A": 0.3, "neighbours_A": {"N": [1.66]}, "next_atom_beyond_those_A": 2.22, "Voronoi_volume_A3": 13.7, "from_the_nearest_Ir_site_A": 1.94, "Bader_charge_e": 2.28}, "host_atoms_well_off_their_sites": 1, "over_the_lowest_form_eV": {"r²SCAN": 2.11}}], "main_hops": [{"hop": 1, "between_forms": ["one that isn't listed", "one that isn't listed"], "atoms_that_move_A": [["Si", 3.53]], "Si_at_the_top": {"height_A": 0.22, "neighbours_A": {"N": [1.64]}, "next_atom_beyond_those_A": 2.15, "Voronoi_volume_A3": 12.2, "Bader_charge_e": 2.35}, "top_over_the_lowest_form_eV": {"r²SCAN": 2.76}}, {"hop": 2, "between_forms": ["one that isn't listed", "one that isn't listed"], "atoms_that_move_A": [["Si", 2.24]], "Si_at_the_top": {"height_A": 0.24, "neighbours_A": {"N": [1.64]}, "next_atom_beyond_those_A": 2.11, "Voronoi_volume_A3": 13.1, "Bader_charge_e": 2.31}, "top_over_the_lowest_form_eV": {"r²SCAN": 2.82}}, {"hop": 3, "between_forms": ["B", "C"], "atoms_that_move_A": [["Si", 2.36]], "Si_at_the_top": {"height_A": 0.13, "neighbours_A": {"N": [1.61]}, "next_atom_beyond_those_A": 2.11, "Voronoi_volume_A3": 12.9, "Bader_charge_e": 2.42}, "top_over_its_two_ends_eV": {"r²SCAN": [2.03, 0.76]}, "top_over_the_lowest_form_eV": {"r²SCAN": 2.88}}], "lowest_route_along_[-101]": {"hops_in_a_repeat": 12, "repeat_A": {"[-101]": 6.8, "[1-21]": 11.77}, "highest_hop": 3, "migration_barrier_eV": {"r²SCAN": 2.88, "PBEsol": 3.24, "RPBE": 2.63}}, "lowest_route_along_[1-21]": {"hops_in_a_repeat": 12, "repeat_A": {"[-101]": 6.8, "[1-21]": 11.77}, "highest_hop": 3, "migration_barrier_eV": {"r²SCAN": 2.88, "PBEsol": 3.24, "RPBE": 2.63}}}], "result": {"in the perfect crystal": {"carried_in_r²SCAN_by": "Si in place of Ir, with one Ir vacancy", "activation_energy_eV": {"r²SCAN": 3.21, "PBEsol": 3.61, "RPBE": 2.99}}, "along [-101]": {"carried_in_r²SCAN_by": "Si as an interstitial, or on a site beside an interstitial Ir atom", "activation_energy_eV": {"r²SCAN": 2.96, "PBEsol": 3.29, "RPBE": 2.81}}, "along [1-21]": {"carried_in_r²SCAN_by": "Si as an interstitial, or on a site beside an interstitial Ir atom", "activation_energy_eV": {"r²SCAN": 2.96, "PBEsol": 3.29, "RPBE": 2.81}}, "segregation_energy_eV_negative_if_bound": {"r²SCAN": -1.38, "PBEsol": -1.32, "RPBE": -1.35}, "easiest_top_over_the_lowest_state_in_the_perfect_crystal_eV": {"r²SCAN": 1.58, "PBEsol": 1.97, "RPBE": 1.47}, "with_the_segregation_energy_counted": {"about": "That difference plus the segregation energy is the change in the activation energy of the flux of Si, while it's dilute and in equilibrium with the perfect crystal. A strongly bound one soon fills its sites, and then gains less."}, "log10_rates": {"about": "The common logarithm of (kT/h) exp(−E/kT), per second, with that activation energy as E. The prefactor is assumed, and entropies and correlation are left out, so it may be off by a few powers of ten.", "at_100_C": {"perfect crystal": {"r²SCAN": -30.5, "PBEsol": -35.9, "RPBE": -27.5, "spread": 8.4}}, "at_400_C": {"perfect crystal": {"r²SCAN": -10.9, "PBEsol": -13.9, "RPBE": -9.2, "spread": 4.7}}}}, "structures": {"of": "Si as an interstitial, or on a site beside an interstitial Ir atom, at the interface, relaxed in r²SCAN", "cell_A": [[13.5935, 0.0, 0.0], [-6.7967, 11.7723, 0.0], [-0.6622, -0.2067, 22.9038]], "interface_at_z_A": 11.45, "symbols": "Si Si Si N N N N Si Si Si N N N N Si Si Si N N N N Si Si Si N N N N Si Si Si N N N N Si Si Si N N N N Ir Ir Ir Ir Ir Ir Ir Ir Ir Ir Ir Ir Ir Ir Ir Ir Ir Ir Ir Ir Ir Ir Ir Ir Ir Si Si Si N N N N Si Si Si N N N N Si Si Si N N N N Si Si Si N N N N Si Si Si N N N N Si Si Si N N N N Si Si Si N N N N Si Si Si N N N N Si Si Si N N N N Si Si Si N N N N Si Si Si N N N N Si Si Si N N N N Si Si Si N N N N Si Si Si N N N N Si Si Si N N N N Si Si Si N N N N Si Si Si N N N N Si Si Si N N N N Ir Ir Ir Ir Ir Ir Ir Ir Ir Ir Ir Ir Ir Ir Ir Ir Ir Ir Ir Ir Ir Ir Ir Ir Ir Ir Ir Ir Ir Ir Ir Ir Ir Ir Ir Ir Ir Ir Ir Ir Ir Ir Ir Ir Ir Ir Ir Ir Ir Ir Ir Ir Ir Ir Ir Ir Ir Ir Ir Ir Ir Ir Ir Ir Ir Ir Ir Ir Ir Ir Ir Ir Ir Ir Ir Ir Ir Ir Ir Ir Ir Ir Ir Ir Ir Ir Ir Ir Ir Ir Ir Ir Ir Ir Ir Ir Ir Ir Ir Ir Si", "lowest_form_A": [[5.61, 6.45, 21.14], [5.18, 9.52, 21.12], [2.74, 7.61, 21.11], [4.51, 7.86, 21.19], [11.26, 1.14, 21.0], [6.98, 1.46, 20.96], [1.95, 9.21, 21.02], [-1.27, 10.36, 20.98], [5.24, 1.58, 21.0], [2.8, -0.15, 21.0], [4.52, 0.0, 20.96], [4.64, 4.96, 21.06], [0.15, 5.29, 21.01], [2.03, 1.41, 20.97], [-1.24, 2.53, 21.11], [-1.59, 5.54, 21.11], [9.57, 3.73, 21.11], [-2.28, 3.93, 21.22], [-2.25, 8.92, 20.96], [6.96, 9.41, 21.05], [8.92, 5.37, 21.01], [7.89, 1.44, 22.43], [1.34, 10.04, 22.41], [10.64, 0.28, 22.38], [8.87, -0.08, 22.37], [2.16, 6.59, 22.36], [6.79, 6.45, 22.38], [4.59, 10.53, 22.36], [1.22, 5.18, 22.38], [1.6, 2.21, 22.44], [4.23, 4.0, 22.45], [2.43, 3.82, 22.38], [-4.42, 10.78, 22.41], [-0.33, 10.41, 22.4], [4.72, 2.36, 22.41], [-5.6, 9.54, 22.44], [8.48, 6.34, 22.39], [-2.73, 8.15, 22.43], [-4.55, 8.06, 22.38], [9.01, 2.8, 22.5], [-0.15, 2.51, 22.5], [-2.12, 6.49, 22.5], [-5.7, 11.15, 1.58], [-0.18, 1.79, 1.44], [-1.62, 4.13, 1.64], [-2.97, 6.34, 1.38], [-4.31, 8.73, 1.58], [-3.0, 11.2, 1.44], [2.47, 1.74, 1.69], [0.95, 4.2, 1.37], [-0.32, 6.56, 1.46], [-1.6, 8.89, 1.68], [-0.25, 11.19, 1.43], [5.17, 1.8, 1.44], [3.69, 4.16, 1.59], [2.48, 6.6, 1.52], [1.13, 8.88, 1.57], [2.54, 11.29, 1.57], [7.84, 1.79, 1.68], [6.49, 4.16, 1.58], [5.15, 6.51, 1.66], [3.84, 8.86, 1.64], [5.26, 11.12, 1.53], [10.74, 1.87, 1.39], [9.22, 4.05, 1.47], [7.77, 6.46, 1.53], [6.52, 8.82, 1.66], [5.79, 6.32, 12.46], [5.23, 9.55, 12.46], [3.26, 6.94, 12.52], [4.81, 7.84, 12.48], [11.62, 1.04, 12.51], [6.67, 1.13, 12.61], [2.2, 9.65, 11.99], [-0.93, 11.27, 12.41], [5.13, 2.05, 12.41], [-4.18, 11.59, 12.43], [4.28, 0.44, 12.46], [4.26, 5.43, 12.65], [0.28, 5.88, 12.53], [1.64, 1.24, 12.5], [-1.24, 2.59, 12.48], [-2.69, 5.4, 12.5], [9.09, 3.59, 12.42], [-2.67, 3.65, 12.49], [-2.13, 8.34, 12.41], [6.97, 9.42, 12.41], [9.13, 5.38, 12.62], [7.91, 1.34, 13.87], [1.6, 10.2, 13.67], [10.87, 0.21, 13.78], [9.07, 0.05, 13.7], [2.32, 6.77, 13.96], [6.63, 6.3, 13.95], [4.71, 10.36, 13.91], [1.18, 5.42, 13.88], [1.42, 2.33, 13.79], [3.88, 4.25, 13.91], [2.16, 3.96, 13.74], [-4.5, 10.68, 13.88], [-0.19, 10.39, 13.76], [4.74, 2.74, 13.94], [-5.6, 9.35, 13.8], [8.36, 6.27, 13.92], [-2.88, 8.01, 13.88], [-4.61, 7.88, 13.82], [8.75, 2.86, 13.94], [-0.28, 2.69, 13.93], [-2.19, 6.32, 13.93], [5.56, 6.42, 15.35], [5.25, 9.5, 15.31], [2.78, 7.71, 15.31], [4.55, 7.87, 15.28], [11.31, 1.05, 15.27], [6.95, 1.4, 15.33], [2.02, 9.31, 15.17], [-1.23, 10.35, 15.2], [5.21, 1.69, 15.29], [-4.05, 11.62, 15.27], [4.52, 0.04, 15.19], [4.46, 5.05, 15.36], [0.17, 5.43, 15.32], [1.98, 1.47, 15.25], [-1.29, 2.5, 15.32], [-1.6, 5.49, 15.34], [9.46, 3.73, 15.32], [-2.37, 3.9, 15.3], [-2.26, 8.88, 15.26], [7.01, 9.33, 15.27], [8.82, 5.38, 15.35], [7.98, 1.43, 16.73], [1.52, 10.16, 16.65], [10.8, 0.19, 16.71], [9.03, 0.01, 16.68], [2.22, 6.86, 16.74], [6.56, 6.41, 16.78], [4.75, 10.36, 16.74], [1.19, 5.41, 16.74], [1.5, 2.33, 16.7], [3.99, 4.15, 16.77], [2.23, 3.96, 16.72], [-4.56, 10.76, 16.7], [-0.25, 10.31, 16.66], [4.73, 2.53, 16.74], [-5.59, 9.31, 16.71], [8.32, 6.25, 16.77], [-2.78, 8.04, 16.72], [-4.55, 7.87, 16.72], [8.99, 2.88, 16.77], [-0.27, 2.5, 16.75], [-2.06, 6.41, 16.76], [5.56, 6.44, 18.22], [5.23, 9.49, 18.19], [2.74, 7.68, 18.19], [4.51, 7.87, 18.21], [11.31, 1.05, 18.15], [7.0, 1.45, 18.16], [2.01, 9.3, 18.12], [-1.24, 10.34, 18.11], [5.23, 1.64, 18.16], [-4.05, 11.61, 18.14], [4.51, 0.01, 18.11], [4.52, 4.99, 18.2], [0.2, 5.4, 18.17], [2.0, 1.46, 18.14], [-1.25, 2.5, 18.2], [-1.57, 5.56, 18.2], [9.54, 3.75, 18.2], [-2.29, 3.93, 18.21], [-2.26, 8.89, 18.14], [7.0, 9.32, 18.16], [8.8, 5.36, 18.19], [8.01, 1.45, 19.58], [1.52, 10.15, 19.57], [10.81, 0.2, 19.59], [9.05, 0.0, 19.61], [2.25, 6.81, 19.61], [6.56, 6.44, 19.64], [4.73, 10.35, 19.62], [1.2, 5.38, 19.6], [1.52, 2.32, 19.58], [4.03, 4.12, 19.63], [2.25, 3.95, 19.64], [-4.55, 10.74, 19.57], [-0.24, 10.33, 19.55], [4.74, 2.5, 19.59], [-5.61, 9.32, 19.61], [8.32, 6.24, 19.61], [-2.79, 8.04, 19.58], [-4.56, 7.86, 19.63], [9.04, 2.9, 19.64], [-0.26, 2.48, 19.63], [-2.05, 6.42, 19.64], [-4.33, 10.39, 3.74], [1.08, 0.99, 3.8], [-0.26, 3.34, 3.78], [-1.62, 5.7, 3.79], [-2.96, 8.03, 3.81], [-1.62, 10.47, 3.74], [3.86, 0.97, 3.74], [2.43, 3.34, 3.83], [1.07, 5.69, 3.63], [-0.25, 8.05, 3.77], [1.11, 10.44, 3.73], [6.5, 0.97, 3.75], [5.15, 3.34, 3.75], [3.77, 5.71, 3.78], [2.43, 8.07, 3.77], [3.84, 10.45, 3.76], [9.27, 1.03, 3.81], [7.9, 3.36, 3.78], [6.53, 5.68, 3.78], [5.17, 8.06, 3.82], [6.55, 10.42, 3.8], [11.98, 1.02, 3.64], [10.62, 3.36, 3.8], [9.28, 5.68, 3.65], [7.91, 8.02, 3.77], [-2.99, 9.63, 5.94], [2.44, 0.2, 5.99], [1.08, 2.55, 6.0], [-0.24, 4.9, 5.97], [-1.61, 7.25, 5.96], [-0.26, 9.63, 5.95], [5.17, 0.22, 6.0], [3.81, 2.56, 5.98], [2.45, 4.93, 5.96], [1.12, 7.27, 5.97], [2.48, 9.65, 5.94], [7.89, 0.21, 5.95], [6.54, 2.57, 5.97], [5.15, 4.9, 5.96], [3.8, 7.27, 6.01], [5.19, 9.63, 6.02], [10.63, 0.2, 5.98], [9.27, 2.58, 5.99], [7.89, 4.94, 5.98], [6.53, 7.26, 6.0], [-5.69, 9.63, 5.97], [-0.27, 0.2, 6.02], [-1.62, 2.54, 5.97], [-2.98, 4.93, 5.98], [-4.35, 7.26, 5.96], [-1.62, 8.84, 8.11], [-2.96, 11.17, 8.15], [2.46, 1.76, 8.22], [1.09, 4.15, 8.2], [-0.26, 6.47, 8.13], [1.13, 8.86, 8.09], [-0.22, 11.2, 8.18], [5.19, 1.78, 8.17], [3.81, 4.13, 8.19], [2.43, 6.49, 8.33], [3.8, 8.84, 8.18], [2.47, 11.2, 8.15], [7.91, 1.78, 8.16], [6.54, 4.12, 8.18], [5.16, 6.46, 8.18], [6.53, 8.84, 8.21], [5.17, 11.16, 8.32], [10.65, 1.77, 8.2], [9.26, 4.14, 8.19], [7.91, 6.5, 8.22], [-4.33, 8.82, 8.2], [-5.71, 11.2, 8.24], [-0.27, 1.75, 8.25], [-1.6, 4.14, 8.16], [-3.0, 6.5, 8.21], [-0.22, 8.06, 10.2], [-1.51, 10.39, 10.32], [3.89, 0.94, 10.34], [2.44, 3.34, 10.34], [1.02, 5.64, 10.53], [2.36, 8.0, 10.66], [1.16, 10.38, 10.38], [6.69, 1.0, 10.4], [5.21, 3.3, 10.43], [3.81, 5.57, 10.47], [5.11, 8.0, 10.33], [3.81, 10.36, 10.67], [9.29, 0.99, 10.31], [7.93, 3.33, 10.43], [6.55, 5.69, 10.4], [7.89, 8.08, 10.4], [6.6, 10.39, 10.49], [11.91, 0.92, 10.47], [10.67, 3.36, 10.35], [9.18, 5.76, 10.43], [-2.93, 8.16, 10.45], [-4.3, 10.43, 10.38], [1.16, 1.05, 10.48], [-0.25, 3.3, 10.44], [-1.69, 5.74, 10.4], [-0.87, 7.11, 12.18]], "top_of_the_easiest_route_A": [[5.61, 6.45, 21.14], [5.18, 9.52, 21.12], [2.74, 7.61, 21.11], [4.51, 7.86, 21.19], [11.26, 1.14, 21.0], [6.98, 1.46, 20.96], [1.95, 9.21, 21.02], [-1.27, 10.36, 20.98], [5.24, 1.58, 21.0], [2.8, -0.15, 21.0], [4.52, 0.0, 20.96], [4.64, 4.96, 21.06], [0.15, 5.29, 21.01], [2.03, 1.41, 20.97], [-1.24, 2.53, 21.11], [-1.59, 5.54, 21.11], [9.57, 3.73, 21.11], [-2.28, 3.93, 21.22], [-2.25, 8.92, 20.96], [6.96, 9.41, 21.05], [8.92, 5.37, 21.01], [7.89, 1.44, 22.43], [1.34, 10.04, 22.41], [10.64, 0.28, 22.38], [8.87, -0.08, 22.37], [2.16, 6.59, 22.36], [6.79, 6.45, 22.38], [4.59, 10.53, 22.36], [1.22, 5.18, 22.38], [1.6, 2.21, 22.44], [4.23, 4.0, 22.45], [2.43, 3.82, 22.38], [-4.42, 10.78, 22.41], [-0.33, 10.41, 22.4], [4.72, 2.36, 22.41], [-5.6, 9.54, 22.44], [8.48, 6.34, 22.39], [-2.73, 8.15, 22.43], [-4.55, 8.06, 22.38], [9.01, 2.8, 22.5], [-0.15, 2.51, 22.5], [-2.12, 6.49, 22.5], [-5.7, 11.15, 1.58], [-0.18, 1.79, 1.44], [-1.62, 4.13, 1.64], [-2.97, 6.34, 1.38], [-4.31, 8.73, 1.58], [-3.0, 11.2, 1.44], [2.47, 1.74, 1.69], [0.95, 4.2, 1.37], [-0.32, 6.56, 1.46], [-1.6, 8.89, 1.68], [-0.25, 11.19, 1.43], [5.17, 1.8, 1.44], [3.69, 4.16, 1.59], [2.48, 6.6, 1.52], [1.13, 8.88, 1.57], [2.54, 11.29, 1.57], [7.84, 1.79, 1.68], [6.49, 4.16, 1.58], [5.15, 6.51, 1.66], [3.84, 8.86, 1.64], [5.26, 11.12, 1.53], [10.74, 1.87, 1.39], [9.22, 4.05, 1.47], [7.77, 6.46, 1.53], [6.52, 8.82, 1.66], [5.69, 6.33, 12.47], [5.24, 9.57, 12.41], [3.02, 7.41, 12.65], [4.76, 7.88, 12.45], [11.49, 1.1, 12.49], [6.81, 1.32, 12.53], [2.32, 9.05, 13.1], [-1.38, 10.39, 12.49], [5.18, 1.82, 12.44], [-4.19, 11.53, 12.46], [4.34, 0.18, 12.51], [4.24, 5.38, 12.6], [0.17, 5.42, 12.55], [1.7, 1.21, 12.5], [-1.21, 2.56, 12.48], [-1.57, 5.53, 12.51], [9.36, 3.76, 12.45], [-2.4, 3.88, 12.49], [-2.3, 8.91, 12.51], [7.01, 9.33, 12.34], [8.99, 5.42, 12.52], [7.95, 1.39, 13.81], [1.53, 10.18, 14.08], [10.83, 0.21, 13.8], [9.05, -0.0, 13.8], [2.25, 6.68, 14.03], [6.6, 6.36, 13.93], [4.8, 10.4, 13.87], [1.18, 5.31, 13.91], [1.45, 2.28, 13.82], [3.91, 4.21, 13.85], [2.2, 3.88, 13.77], [-4.57, 10.68, 13.92], [-0.25, 10.33, 13.88], [4.7, 2.64, 13.88], [-5.6, 9.29, 13.81], [8.36, 6.26, 13.86], [-2.82, 8.02, 13.87], [-4.58, 7.87, 13.82], [8.94, 2.86, 13.87], [-0.26, 2.59, 13.94], [-2.09, 6.42, 13.92], [5.54, 6.42, 15.32], [5.23, 9.48, 15.29], [2.7, 7.68, 15.39], [4.48, 7.87, 15.26], [11.29, 1.06, 15.29], [6.98, 1.45, 15.29], [1.96, 9.28, 15.5], [-1.27, 10.34, 15.31], [5.21, 1.67, 15.28], [-4.08, 11.6, 15.3], [4.49, 0.03, 15.25], [4.48, 5.0, 15.32], [0.18, 5.36, 15.35], [1.98, 1.43, 15.28], [-1.28, 2.5, 15.33], [-1.59, 5.55, 15.34], [9.5, 3.74, 15.3], [-2.33, 3.93, 15.29], [-2.29, 8.89, 15.32], [6.99, 9.28, 15.27], [8.8, 5.37, 15.31], [7.98, 1.45, 16.72], [1.48, 10.18, 16.86], [10.79, 0.2, 16.72], [9.02, 0.02, 16.75], [2.22, 6.81, 16.81], [6.53, 6.41, 16.76], [4.74, 10.35, 16.74], [1.18, 5.37, 16.76], [1.5, 2.32, 16.71], [4.0, 4.13, 16.74], [2.23, 3.94, 16.73], [-4.59, 10.74, 16.73], [-0.28, 10.35, 16.76], [4.73, 2.52, 16.73], [-5.61, 9.28, 16.72], [8.3, 6.23, 16.74], [-2.8, 8.04, 16.74], [-4.57, 7.85, 16.74], [9.01, 2.9, 16.75], [-0.27, 2.48, 16.76], [-2.07, 6.42, 16.77], [5.55, 6.43, 18.2], [5.22, 9.49, 18.19], [2.74, 7.67, 18.23], [4.5, 7.86, 18.21], [11.31, 1.05, 18.16], [6.99, 1.47, 18.16], [2.0, 9.29, 18.24], [-1.28, 10.36, 18.17], [5.22, 1.64, 18.15], [-4.08, 11.6, 18.15], [4.48, 0.02, 18.14], [4.52, 4.98, 18.19], [0.19, 5.38, 18.19], [1.98, 1.44, 18.15], [-1.25, 2.49, 18.2], [-1.58, 5.55, 18.21], [9.53, 3.75, 18.19], [-2.3, 3.93, 18.22], [-2.29, 8.9, 18.17], [6.99, 9.31, 18.16], [8.79, 5.36, 18.17], [8.01, 1.46, 19.58], [1.51, 10.16, 19.63], [10.81, 0.2, 19.59], [9.04, 0.01, 19.64], [2.25, 6.79, 19.64], [6.55, 6.43, 19.63], [4.72, 10.35, 19.62], [1.2, 5.37, 19.61], [1.51, 2.32, 19.58], [4.03, 4.12, 19.62], [2.25, 3.94, 19.65], [-4.57, 10.74, 19.59], [-0.25, 10.35, 19.58], [4.74, 2.5, 19.59], [-5.61, 9.31, 19.6], [8.31, 6.23, 19.6], [-2.8, 8.03, 19.59], [-4.57, 7.86, 19.64], [9.04, 2.9, 19.64], [-0.26, 2.48, 19.64], [-2.06, 6.41, 19.65], [-4.32, 10.39, 3.74], [1.08, 0.99, 3.79], [-0.25, 3.35, 3.78], [-1.6, 5.7, 3.78], [-2.96, 8.04, 3.81], [-1.62, 10.47, 3.72], [3.87, 0.97, 3.73], [2.44, 3.34, 3.81], [1.08, 5.69, 3.62], [-0.24, 8.05, 3.76], [1.12, 10.45, 3.73], [6.5, 0.98, 3.73], [5.16, 3.34, 3.74], [3.79, 5.7, 3.76], [2.45, 8.08, 3.76], [3.85, 10.46, 3.75], [9.29, 1.05, 3.78], [7.92, 3.37, 3.78], [6.54, 5.68, 3.78], [5.18, 8.06, 3.82], [6.57, 10.42, 3.78], [11.99, 1.03, 3.62], [10.63, 3.37, 3.81], [9.28, 5.69, 3.64], [7.92, 8.03, 3.76], [-2.97, 9.62, 5.95], [2.45, 0.21, 5.96], [1.1, 2.55, 5.99], [-0.23, 4.92, 5.96], [-1.59, 7.27, 5.95], [-0.24, 9.63, 5.93], [5.16, 0.24, 5.95], [3.82, 2.55, 5.96], [2.47, 4.9, 5.92], [1.14, 7.27, 5.93], [2.48, 9.64, 5.95], [7.93, 0.24, 5.9], [6.56, 2.57, 5.96], [5.17, 4.9, 5.96], [3.82, 7.27, 5.98], [5.21, 9.63, 5.99], [10.66, 0.22, 5.93], [9.28, 2.6, 5.99], [7.9, 4.94, 5.98], [6.55, 7.26, 6.0], [-5.67, 9.63, 5.97], [-0.26, 0.2, 6.0], [-1.6, 2.56, 5.96], [-2.97, 4.95, 5.98], [-4.34, 7.27, 5.95], [-1.59, 8.83, 8.13], [-2.96, 11.19, 8.13], [2.49, 1.75, 8.23], [1.11, 4.13, 8.18], [-0.21, 6.5, 8.13], [1.13, 8.84, 8.12], [-0.26, 11.25, 8.02], [5.2, 1.79, 8.17], [3.83, 4.12, 8.18], [2.46, 6.38, 8.11], [3.82, 8.82, 8.16], [2.53, 11.23, 8.08], [7.93, 1.8, 8.16], [6.56, 4.13, 8.17], [5.19, 6.45, 8.17], [6.55, 8.84, 8.21], [5.22, 11.19, 8.23], [10.67, 1.82, 8.19], [9.29, 4.17, 8.21], [7.94, 6.53, 8.26], [-4.32, 8.83, 8.23], [-5.69, 11.22, 8.21], [-0.25, 1.76, 8.24], [-1.58, 4.17, 8.16], [-3.01, 6.54, 8.19], [-0.18, 8.1, 10.31], [-1.46, 10.45, 10.18], [3.94, 0.93, 10.42], [2.47, 3.34, 10.33], [0.97, 5.59, 10.67], [2.52, 7.69, 10.31], [1.12, 10.68, 10.12], [6.71, 1.08, 10.47], [5.25, 3.29, 10.39], [3.86, 5.49, 10.5], [5.14, 7.98, 10.31], [3.85, 10.35, 10.42], [9.32, 1.04, 10.29], [7.98, 3.39, 10.4], [6.55, 5.69, 10.39], [7.88, 8.12, 10.48], [6.6, 10.43, 10.48], [11.92, 0.94, 10.46], [10.71, 3.47, 10.4], [9.25, 5.83, 10.51], [-2.87, 8.24, 10.6], [-4.31, 10.46, 10.34], [1.18, 1.05, 10.5], [-0.22, 3.25, 10.4], [-1.62, 5.88, 10.26], [1.86, 9.34, 11.58]]}, "run_times": ["search for forms and paths on the learned potential PET-MAD, 29 runs (107 to 294 atoms): 2 to 10,028 s each on 8 vCPUs (AMD EPYC, AMD EPYC 9755, Intel Xeon).", "search for forms and paths on the learned potential PET-MAD, 3 runs (292 to 294 atoms): 2 to 30,636 s each on 16 vCPUs (AMD EPYC, Intel Xeon Platinum 8488C).", "force constants on the learned potential PET-MAD, from which DFT's optimiser starts, 43 runs (292 to 294 atoms): 103 to 1,083 s each on 8 vCPUs (AMD EPYC, AMD EPYC 9755, Intel Xeon).", "r²SCAN relaxations of forms, paths and saddles in the DFT code, 50 runs (292 to 294 atoms): 27 to 399 s each on one H100.", "r²SCAN single point, with a search for lower electronic states, in the DFT code, 23 runs (108 to 294 atoms): 43 to 123 s each on one H100.", "PBEsol stresses of the perfect crystal, for its lattice, in the DFT code (1 atoms): 5 s on 16 vCPUs (AMD EPYC).", "PBEsol single point, with a search for lower electronic states, in the DFT code, 11 runs (107 to 294 atoms): 22 to 53 s each on one H100.", "RPBE stresses of the perfect crystal, for its lattice, in the DFT code (1 atoms): 5 s on 16 vCPUs (AMD EPYC).", "RPBE single point, with a search for lower electronic states, in the DFT code, 11 runs (107 to 294 atoms): 23 to 69 s each on one H100.", "r²SCAN single point, with a search for lower electronic states, in the DFT code, 2 runs (108 to 293 atoms): 49 to 99 s each on one H200.", "PBEsol single point, with a search for lower electronic states, in the DFT code, 2 runs (108 to 293 atoms): 20 to 51 s each on one H200.", "RPBE single point, with a search for lower electronic states, in the DFT code, 2 runs (108 to 293 atoms): 27 to 45 s each on one H200.", "r²SCAN relaxations of forms, paths and saddles in the DFT code, 5 runs (107 to 108 atoms): 547 to 1,290 s each on 8 vCPUs (AMD EPYC, Intel Xeon).", "r²SCAN single point, with a search for lower electronic states, in the DFT code, 4 runs (107 atoms): 375 to 404 s each on 16 vCPUs (AMD EPYC)."]}